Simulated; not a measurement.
{"formula": "PtAuF6", "space_group": "P-1", "property": "electric field gradients and quadrupole couplings", "method": {"name": "r²SCAN", "program": "dft", "known_error": "These runs use the DFT code's usual PAW data, as the ground state did."}, "notes": ["The gradients are for atoms at rest. Vzz is the tensor's principal value of largest size. A coupling is the size of eQVzz/h, for the isotope's tabulated quadrupole moment Q (Stone, IAEA, INDC(NDS)-0833, 2021). A site's number counts its element's sites in the structure's order.", "Spin–orbit coupling is left out, which can move the gradients at and beside Pt and Au. In our tests it moved some heavy elements' by next to nothing, and Bi's in Bi₂Se₃ by over half.", "The gradients are those of the magnetic state, whose order, uneven filling of the orbitals or slight distortion can give a site a gradient or an asymmetry that the structure's symmetry forbids. Where it makes a site's atoms differ, the largest is given. An NQR line leaves out the hyperfine field of that order, which would split it.", "The remaining notes are on the crystal's structure and ground state.", "r²SCAN can choose the wrong magnetic order, or give one to a crystal that really has none."], "caution": "The crystal's structure or ground state is in some doubt; see the notes after the results.", "values": {"sites": {"Pt": {"Vzz_1e21_V_per_m2": null}, "Au": {"Vzz_1e21_V_per_m2": -30.4, "asymmetry": 0.25, "Vzz_axis": "at 85° to its shortest bond (to F)", "isotope": "197Au", "quadrupole_coupling_size_MHz": 402, "highest_NQR_line_MHz": 203}, "F1": {"Vzz_1e21_V_per_m2": 22.1, "asymmetry": 0.47}, "F2": {"Vzz_1e21_V_per_m2": 19.9, "asymmetry": 0.61}, "F3": {"Vzz_1e21_V_per_m2": 23.2, "asymmetry": 0.1}}}, "structure": {"cell": {"a": 4.901, "b": 5.062, "c": 5.364, "alpha": 92.19, "beta": 108.13, "gamma": 115.92}, "sites": [["Pt", "1a", 0, 0, 0], ["Au", "1g", 0, 0.5, 0.5], ["F", "2i", 0.1529, 0.7579, 0.2193], ["F", "2i", 0.1948, 0.9346, 0.7536], ["F", "2i", 0.3928, 0.3538, 0.2236]], "relaxed_in": "r²SCAN", "starting_structure": "a calculated one from the Open Quantum Materials Database"}, "ground_state": {"method": "r²SCAN", "program": "dft", "energy_above_hull_meV_per_atom": 8, "magnetic_order": "antiferromagnetic"}, "notes_on_the_results": {"notes": ["In 10²¹ V/m², Vzz comes out as −19.0 (asymmetry 0.10) at Pt. That isn't given as a value, since it's what is left of large parts that cancel, on which our codes have disagreed.", "By Löwdin's projections in the DFT code, Au's d orbitals hold 9.24 electrons, and dxy + dx²−y² − (dxz + dyz)/2 − dz² is −0.59, with z along the axis of Vzz. These counts move charge from anions to cations, so they compare only between sites with like neighbours, and to about 0.03 electron. A positive imbalance makes Vzz more positive, but uneven p orbitals, which aren't counted, often outweigh it.", "The gradient at Au is less sure than the known error says. Those of linear gold(I) were 11 to 38% too small, and those of square-planar gold(III) up to 1.9 mm/s off, most of all where the measured one is near zero.", "The remaining notes are on the crystal's structure and ground state.", "The crystal's relaxation began in space group R-3 with 8 atoms in the primitive cell, and didn't keep that symmetry.", "The crystal lies 8 meV per atom above another structure of this formula, one built by analogy with a form of CuPtF₆, in space group P-1 too but with its atoms arranged differently.", "Without a U, the gap in r²SCAN of a compound with moments on an open d shell can be several times too narrow."]}, "run_times": {"this_property": ["r²SCAN single point with electric field gradients (16 atoms, 256 k-points, spin-polarised): 81 s on 16 vCPUs (Intel Xeon).", "r²SCAN single point (16 atoms, 256 k-points, spin-polarised): 37 s on 16 vCPUs (AMD EPYC).", "Together these used 31 vCPU-minutes."]}}